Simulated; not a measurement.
{"formula": "Pd5AlI2", "space_group": "I4/mmm", "property": "surface energy and work function", "of": {"face": "(0 0 1)", "termination": "I, with 2 Pd at 1.87 Å beneath it as cut"}, "method": {"name": "r²SCAN+rVV10 on a slab", "program": "dft", "known_error": "In our r²SCAN tests, work functions were 0.2 eV too low on average and up to 0.7 (37 faces of 16 crystals), and five elements' mean surface energies within 21% of measurement; compounds' are untested."}, "notes": ["The surface stress is rough: in our test on one face of a metal, it went from 0.8 to 1.9 N/m with the mesh and the thickness.", "Layers, chains or molecules can stay where the learned potential left them, with forces under the limit, so the outer atoms' moves are unsure.", "The cut breaks no bond between nearest neighbours.", "The slab is bare and stoichiometric. A learned potential (PET-OMat) chose its cut and starting positions, from which r²SCAN+rVV10 relaxed it. A reconstruction may have been missed, and no other thickness was tried.", "The values leave out spin–orbit coupling."], "structure": {"cell": {"a": 4.039, "c": 19.863}, "sites": [["Pd", "2a", 0, 0, 0], ["Pd", "8g", 0, 0.5, 0.0876], ["Al", "2b", 0, 0, 0.5], ["I", "4e", 0, 0, 0.1817]], "relaxed_in": "r²SCAN+rVV10", "starting_structure": "a measured one from the Crystallography Open Database", "slab": {"atoms": 16, "thickness_A": 19.9, "surface_cell": {"a": 4.04, "b": 4.04, "gamma": 90.0}}}, "values": {"surface_energy_J_per_m2": 0.2, "cleavage_energy_meV_per_A2": 25.1, "work_function_eV": 4.65, "tensile_surface_stress_averaged_over_directions_N_per_m": 0.2, "outer_atoms_move_out_from_slab_middle_A": {"I": 0.02}}, "ground_state": {"method": "r²SCAN+rVV10", "program": "dft", "energy_above_hull_meV_per_atom": 6, "magnetic_order": "none"}, "run_times": {"this_property": ["The learned potential PET-OMat, first guess at the structure, which DFT may not use (8 atoms): 10 s on 4 vCPUs (Intel Xeon).", "The learned potential PET-OMat, screening and relaxations of candidate slabs (at most 112 atoms, 12 faces): 8.9 min on 16 vCPUs (AMD EPYC).", "r²SCAN+rVV10 relaxation in a fixed cell (16 atoms, 81 k-points, cell with vacuum, 4 steps): 24 s on 4 vCPUs (Intel Xeon 6975P-C).", "r²SCAN+rVV10 single point, 2 runs: 24 s (16 atoms, 196 k-points, cell with vacuum) and 51 s (8 atoms, 1,372 k-points) on 4 vCPUs.", "Together these used 2.5 vCPU-hours."]}}